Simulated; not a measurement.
{"subject": "A step of wet etching: the Si–Si bond of SiH(OH)₂–SiH₃, attacked in water by H₂O₂, as an oxidant, with 3 further water molecules", "context": "The cluster is a free molecule that stands for one site of silicon, with no lattice to hold it. The etchant is met in peroxide baths. Clusters and etchants are crossed systematically, so this needn't be a workable etch, and one step's rate isn't a film's etch rate.", "cluster_smiles": "O[SiH:1](O)[SiH3:2]", "etchant_smiles": "[OH:3][OH:4]", "numbered_atoms": "1 is the centre, 2 leaves it, and 3 or an atom like it attacks, and parts from 4. Protons on N, O, S and halogens are free to move, so the names are of the starting forms.", "total_charge": 0, "method": {"search": "A learned potential (OrbMol-v2), with a correction for the solvent that we fitted to DFT, searched at random for the complexes, intermediates and saddles, with protons passing directly or by way of the other molecules. It kept only paths on which the named etchant breaks the named bond, though a water may bind the centre too, and which leave the cluster's other bonds whole. So an attack by another of the molecules, on another bond or on a capping group may be faster. Most of that search ran on a quicker network that we taught to copy the potential, which then refined the lowest. All structures are closed shells, so no path by way of radicals, or of the solid's own electrons and holes, was searched.", "structures_and_vibrations": "B3LYP-D4 in PySCF, in a C-PCM continuum of water with SMD's radii (but at least 2 Å for metals), then converged the lowest candidates, followed each saddle downhill to both its ends by relaxations in short steps, and gave the vibrations, by differences of its forces. Its basis is def2-SVP on H to F, and def2-TZVP on heavier atoms without the main groups' f functions, with diffuse functions on N, chalcogens and halogens. Every structure, vibration and energy here is from DFT or beyond. ", "energies": "Final energies are single points by PySCF, in the def2-TZVPD basis with density fitting, in SMD's continuum of water at 25 °C, with SMD18's radii for Br and I and at least 2 Å for each metal. Elements past Kr have def2's scalar-relativistic core potentials, and there is no other relativity, no spin–orbit coupling and no counterpoise correction. The second continuum is C-PCM, with 1.2 times the van der Waals radii (1.32 Å for H, and at least 2.4 Å for metals) and no surface tensions. The values in a vacuum are on the same structures. There most ions with two or more negative charges don't bind their last electrons, which only the basis holds in. CCSD(T) is a composite estimate of its basis limit in a vacuum, with ωB97M-V's solvation energy added: Hartree–Fock in quadruple zeta, MP2's correlation extrapolated from triple and quadruple zeta (both by PySCF), and Psi4's DLPNO-CCSD(T) less its local MP2 in triple zeta, with its normal cut-offs, but for a tight one on pairs and looser ones on triples. The bases are jun-cc-pV(n+d)Z for H, B to F and Al to Cl, cc-pwCVnZ for the d block, and aug-cc-pwCVnZ less its highest diffuse shell for the heavier p block, with core potentials from Cu on. The d block's outer cores and the heavier p block's d shells are correlated, and other cores are frozen. On 14 small reactions of ours, the local approximation was 0.014 eV (0.6% of their mean size) from canonical CCSD(T) on average, and at most 0.04 eV (3%), and bound every complex a little too weakly.", "charges_and_bond_orders": "Charges, Wiberg's bond orders (both in intrinsic atomic orbitals) and frontier levels are ωB97M-V's in SMD. Atoms are numbered by their lines in that point's own structure, and angles are in degrees.", "free_energies": "A free energy adds to each method's energy the zero-point and thermal terms of a rigid rotor and harmonic oscillator, with Grimme's free-rotor entropy for soft modes, at 1 mol/L. Each state is the lowest arrangement that was found for it, with no symmetry number or entropy of conformers, so values are for one bond. Changes of conformer and of hydrogen bonds, the moves of protons away from an intermediate's centre or within the reactants' and products' complexes, and a metal's uptake of water are all taken to be fast.", "barriers_and_rates": "The barrier is the largest rise in free energy along the path, from the separate reactants, their complex, or any intermediate that is reached before that rise's top. B3LYP-D4, with estimated thermal terms, judges which minima off the path are so reached. But where such a minimum seemed deep enough to raise the barrier, and its way in lay within about 30 kJ/mol of that top, ωB97M-V at 25 °C settles it for all methods. Every method's barrier is along the path that is lowest by ωB97M-V, which needn't be its own lowest. Rates are Eyring's, with no tunnelling or recrossing. The continuum is that of pure water at 25 °C at every temperature, which is a rough stand-in for a hot or concentrated bath, and its own entropy is counted in the energy. Bringing molecules together costs a gas's entropy here, so a barrier from the separate reactants probably grows too fast with temperature, by roughly 15 kJ/mol in 100 K, and these rates give no reliable activation energy."}, "known_errors": "These calculations missed their check against measurements, in every method. On 31 measured rates of molecules in water, ωB97M-V's barriers are 13 kJ/mol (17%) off on average, which is over a hundredfold in rate. It orders 49 of 53 clearly different pairs of molecules' rates rightly, but its differences are about as far off as the measured ones are large. Against 19 etch rates of Si, Ge and their compounds, each taken as one site's barrier, it's 27 kJ/mol (30%) off, and orders only 16 of 21 clear pairs rightly, so it doesn't predict selectivities. Its 22 activation energies are 30 kJ/mol (51%) too low on average. No molecule tested an oxidation, fluoride's attack on Si, or any bond of Si or Ge but Si–O, and nothing tested HfO₂, ZrO₂, a low-k film or any III–V compound but AlN. For Si–Si and Si–H bonds, ωB97M-V's barriers are 4 kJ/mol (5%) off on average against five etch rates of silicon, in baths with no oxidant. In our oxidations by peroxides, ωB97M-V is on average 14 kJ/mol (about 12% of the barrier) above CCSD(T) at 100 highest saddles whose O–O is over 1.7 Å, by up to 49, but on average level with it at 292 shorter ones. So a barrier with a long O–O is probably too high, and its choice between two mechanisms with unlike O–O lengths is unreliable. The products' complex is the lowest oxidised form that was found, which may lie further steps beyond the last saddle. In our own tests, three new searches in place of the one, with an earlier and less thorough way of following them up, moved 102 barriers by 4 kJ/mol (6%) on average, 13 of them by over 10, and by at most 26. Converging and vibrating the structures again in a triple-zeta basis on every atom moved 21 smaller cases' barriers by 1.2 kJ/mol (1.4%) on average, and by at most 4. The forces leave out the grid's response. Adding it, on a finer grid, moved 34 structures' free energies by 0.3 kJ/mol on average (0.4% of a typical barrier), and by at most 3.", "separate_reactants": {"about": "The zero of every level is the cluster alone at 1 mol/L, and the etchant together with its waters at 1 mol/L, each in the continuum.", "cluster": {"centre": "Si2", "centre's_charge": 1.24, "centre's_neighbours": [{"atoms": "Si2–Si4", "group": "SiH₃, which leaves", "length_ang": 2.342, "bond_order": 0.96, "charge": 0.35}, {"atoms": "Si2–O1", "group": "OH", "length_ang": 1.658, "bond_order": 0.75, "charge": -0.92, "hydrogen_bonds_accepted": 0, "angle_from_the_leaving_atom": 106}, {"atoms": "Si2–O3", "group": "OH", "length_ang": 1.658, "bond_order": 0.75, "charge": -0.92, "hydrogen_bonds_accepted": 0, "angle_from_the_leaving_atom": 106}, {"atoms": "Si2–H6", "group": "H", "length_ang": 1.486, "bond_order": 0.87, "charge": -0.21, "angle_from_the_leaving_atom": 115}], "highest_filled_eV": -10.141, "lowest_empty_eV": 0.832}, "etchant_with_its_waters": {"molecules": "H₂O₂ + 3 H₂O", "highest_filled_eV": -10.452}}, "mechanism": "oxidation in several steps", "lowest_path_found": [{"point": "the reactants' complex", "molecules": "Si₂H₆O₂ + H₂O₂ + 3 H₂O", "free_energy_at_25_C_kJ_per_mol": {"ωB97M-V": 19.0, "PBE0-D3(BJ)": 12.8, "r²SCAN-D4": 9.7, "LC-ωPBE-D3(BJ)": 22.0, "CCSD(T)": 22.6, "ωB97M-V in C-PCM": 20.3}, "energy_without_thermal_terms_by_ωB97M-V_kJ_per_mol": -44.4, "centre": "Si2", "centre's_charge": 1.24, "centre's_neighbours": [{"atoms": "Si2–Si4", "group": "SiH₃, which leaves", "length_ang": 2.357, "bond_order": 0.92, "charge": 0.3}, {"atoms": "Si2–O1", "group": "OH", "length_ang": 1.658, "bond_order": 0.76, "charge": -0.91, "hydrogen_bonds_accepted": 1, "angle_from_the_leaving_atom": 110}, {"atoms": "Si2–O3", "group": "OH", "length_ang": 1.65, "bond_order": 0.76, "charge": -0.93, "hydrogen_bonds_accepted": 0, "angle_from_the_leaving_atom": 111}, {"atoms": "Si2–H11", "group": "H", "length_ang": 1.482, "bond_order": 0.89, "charge": -0.18, "angle_from_the_leaving_atom": 112}], "imaginary_modes_counted_as_real_per_cm": ["32i"]}, {"point": "saddle 1", "what": "Between the two ends of its descents, Si2–O6 forms, H17 moves from O6 to O7, H18 moves from O7 to O8 and H20 moves from O8 to O1.", "unstable_mode_per_cm": "611i", "that_mode_mostly_changes": ["O8–H18", "O7–H18"], "free_energy_at_25_C_kJ_per_mol": {"ωB97M-V": 75.6, "PBE0-D3(BJ)": 68.9, "r²SCAN-D4": 53.8, "LC-ωPBE-D3(BJ)": 77.5, "CCSD(T)": 87.5, "ωB97M-V in C-PCM": 82.8}, "energy_without_thermal_terms_by_ωB97M-V_kJ_per_mol": 28.7, "centre": "Si2", "centre's_charge": 1.25, "centre's_neighbours": [{"atoms": "Si2–Si4", "group": "SiH₃, which leaves", "length_ang": 2.379, "bond_order": 0.85, "charge": 0.25}, {"atoms": "Si2–O1", "group": "OH", "length_ang": 1.706, "bond_order": 0.65, "charge": -0.87, "hydrogen_bonds_accepted": 1, "angle_from_the_leaving_atom": 118}, {"atoms": "Si2–O3", "group": "OH", "length_ang": 1.757, "bond_order": 0.59, "charge": -0.96, "hydrogen_bonds_accepted": 0, "angle_from_the_leaving_atom": 93}, {"atoms": "Si2–O6", "group": "O(O)", "length_ang": 1.879, "bond_order": 0.44, "charge": -0.52, "hydrogen_bonds_accepted": 1, "angle_from_the_leaving_atom": 83}, {"atoms": "Si2–H11", "group": "H", "length_ang": 1.488, "bond_order": 0.84, "charge": -0.23, "angle_from_the_leaving_atom": 126}], "other_changing_bonds": [{"atoms": "O1–H20", "length_ang": 1.529, "bond_order": 0.18}, {"atoms": "O6–H17", "length_ang": 1.529, "bond_order": 0.18}, {"atoms": "O7–H17", "length_ang": 1.031, "bond_order": 0.65}, {"atoms": "O7–H18", "length_ang": 1.212, "bond_order": 0.41}, {"atoms": "O8–H18", "length_ang": 1.205, "bond_order": 0.42}, {"atoms": "O8–H20", "length_ang": 1.029, "bond_order": 0.65}]}, {"point": "intermediate 1", "what": "an adduct", "molecules": "Si₂H₈O₄ + 3 H₂O", "free_energy_at_25_C_kJ_per_mol": {"ωB97M-V": 41.5, "PBE0-D3(BJ)": 42.1, "r²SCAN-D4": 34.5, "LC-ωPBE-D3(BJ)": 45.9, "CCSD(T)": 47.6, "ωB97M-V in C-PCM": 41.5}, "energy_without_thermal_terms_by_ωB97M-V_kJ_per_mol": -11.3, "centre": "Si2", "centre's_charge": 1.2, "centre's_neighbours": [{"atoms": "Si2–Si4", "group": "SiH₃, which leaves", "length_ang": 2.359, "bond_order": 0.9, "charge": 0.32}, {"atoms": "Si2–O1", "group": "OH₂", "length_ang": 1.993, "bond_order": 0.35, "charge": -0.73, "hydrogen_bonds_accepted": 0, "angle_from_the_leaving_atom": 86}, {"atoms": "Si2–O3", "group": "OH", "length_ang": 1.693, "bond_order": 0.68, "charge": -0.88, "hydrogen_bonds_accepted": 1, "angle_from_the_leaving_atom": 120}, {"atoms": "Si2–O6", "group": "O(O)", "length_ang": 1.769, "bond_order": 0.57, "charge": -0.57, "hydrogen_bonds_accepted": 0, "angle_from_the_leaving_atom": 89}, {"atoms": "Si2–H11", "group": "H", "length_ang": 1.48, "bond_order": 0.86, "charge": -0.21, "angle_from_the_leaving_atom": 124}], "imaginary_modes_counted_as_real_per_cm": ["11i"]}, {"point": "saddle 2", "what": "Between the two ends of its descents, Si4–O6 forms, Si2–Si4 breaks, O5–O6 breaks, H17 moves from O1 to O9 and H21 moves from O9 to O5.", "unstable_mode_per_cm": "462i", "that_mode_mostly_changes": ["O5–O6", "Si4–O6"], "free_energy_at_25_C_kJ_per_mol": {"ωB97M-V": 98.7, "PBE0-D3(BJ)": 81.4, "r²SCAN-D4": 45.3, "LC-ωPBE-D3(BJ)": 120.4, "CCSD(T)": 95.5, "ωB97M-V in C-PCM": 93.9}, "energy_without_thermal_terms_by_ωB97M-V_kJ_per_mol": 40.4, "centre": "Si2", "centre's_charge": 1.33, "centre's_neighbours": [{"atoms": "Si2–Si4", "group": "SiH₃, which leaves", "length_ang": 2.438, "bond_order": 0.7, "charge": 0.34}, {"atoms": "Si2–O1", "group": "OH₂", "length_ang": 1.762, "bond_order": 0.54, "charge": -0.73, "hydrogen_bonds_accepted": 0, "angle_from_the_leaving_atom": 117}, {"atoms": "Si2–O3", "group": "OH", "length_ang": 1.685, "bond_order": 0.69, "charge": -0.88, "hydrogen_bonds_accepted": 1, "angle_from_the_leaving_atom": 134}, {"atoms": "Si2–O6", "group": "O(O)", "length_ang": 1.717, "bond_order": 0.61, "charge": -0.6, "hydrogen_bonds_accepted": 0, "angle_from_the_leaving_atom": 73}, {"atoms": "Si2–H11", "group": "H", "length_ang": 1.51, "bond_order": 0.76, "charge": -0.26, "angle_from_the_leaving_atom": 90}], "other_changing_bonds": [{"atoms": "O1–H17", "length_ang": 1.033, "bond_order": 0.63}, {"atoms": "Si4–O6", "length_ang": 2.546, "bond_order": 0.17}, {"atoms": "O5–O6", "length_ang": 1.652, "bond_order": 0.77}, {"atoms": "O9–H17", "length_ang": 1.524, "bond_order": 0.19}]}, {"point": "the products' complex", "molecules": "Si₂H₆O₃ + 4 H₂O", "free_energy_at_25_C_kJ_per_mol": {"ωB97M-V": -537.3, "PBE0-D3(BJ)": -517.8, "r²SCAN-D4": -533.9, "LC-ωPBE-D3(BJ)": -525.0, "CCSD(T)": -541.6, "ωB97M-V in C-PCM": -541.7}, "energy_without_thermal_terms_by_ωB97M-V_kJ_per_mol": -602.0, "centre": "Si2", "centre's_charge": 1.68, "centre's_neighbours": [{"atoms": "Si2–Si4", "group": "SiH₃(O), which leaves", "length_ang": 3.171, "bond_order": 0, "charge": 1.04}, {"atoms": "Si2–O1", "group": "OH", "length_ang": 1.645, "bond_order": 0.74, "charge": -0.91, "hydrogen_bonds_accepted": 1}, {"atoms": "Si2–O3", "group": "OH", "length_ang": 1.632, "bond_order": 0.79, "charge": -0.94, "hydrogen_bonds_accepted": 0}, {"atoms": "Si2–O5", "group": "O(Si)", "length_ang": 1.632, "bond_order": 0.72, "charge": -1.02, "hydrogen_bonds_accepted": 0}, {"atoms": "Si2–H11", "group": "H", "length_ang": 1.47, "bond_order": 0.84, "charge": -0.22}]}], "barrier": {"at_25_C_kJ_per_mol": {"ωB97M-V": 98.7, "PBE0-D3(BJ)": 81.4, "r²SCAN-D4": 53.8, "LC-ωPBE-D3(BJ)": 120.4, "CCSD(T)": 95.5, "ωB97M-V in C-PCM": 93.9}, "range_over_the_methods_kJ_per_mol": 66.6, "that_range_as_percent_of_ωB97M-V's_barrier": 67, "by_ωB97M-V_it_runs": "from the separate reactants to saddle 2", "its_parts_by_ωB97M-V_kJ_per_mol": {"energy_in_a_vacuum": -31.6, "the_continuum": 72.0, "zero_point_energy": 3.5, "thermal_enthalpy": -3.6, "minus_T_times_entropy": 58.4}, "the_same_rise_by_the_structures'_B3LYP-D4_kJ_per_mol": 82.5}, "rates": [{"celsius": 25, "barrier_by_ωB97M-V_kJ_per_mol": 98.7, "log10_of_the_rate_per_second_with_1_mol_per_L_of_etchant": {"ωB97M-V": -4.5, "PBE0-D3(BJ)": -1.5, "r²SCAN-D4": 3.4, "LC-ωPBE-D3(BJ)": -8.3, "CCSD(T)": -3.9, "ωB97M-V in C-PCM": -3.7}, "log10_of_the_dilute_rate_constant_from_the_separate_reactants_by_ωB97M-V_L_per_mol_s": -4.5}, {"celsius": 80, "barrier_by_ωB97M-V_kJ_per_mol": 109.9, "log10_of_the_rate_per_second_with_1_mol_per_L_of_etchant": {"ωB97M-V": -3.4, "PBE0-D3(BJ)": -0.8, "r²SCAN-D4": 3.4, "LC-ωPBE-D3(BJ)": -6.6, "CCSD(T)": -2.9, "ωB97M-V in C-PCM": -2.7}}], "another_path": {"mechanism": "oxidation in several steps", "points": ["the reactants' complex", {"point": "saddle 3", "what": "Between the two ends of its descents, Si2–O6 forms and H17 moves from O6 to O9.", "unstable_mode_per_cm": "404i", "that_mode_mostly_changes": ["O6–H17", "O9–H17"], "free_energy_at_25_C_kJ_per_mol": {"ωB97M-V": 70.9, "PBE0-D3(BJ)": 65.8, "r²SCAN-D4": 53.3, "LC-ωPBE-D3(BJ)": 74.3, "CCSD(T)": 81.0, "ωB97M-V in C-PCM": 74.7}, "energy_without_thermal_terms_by_ωB97M-V_kJ_per_mol": 13.9, "note": "By ωB97M-V, with the thermal terms, it lies under a neighbouring minimum, and so is no barrier from that side.", "centre": "Si2", "centre's_charge": 1.23, "centre's_neighbours": [{"atoms": "Si2–Si4", "group": "SiH₃, which leaves", "length_ang": 2.367, "bond_order": 0.88, "charge": 0.27}, {"atoms": "Si2–O1", "group": "OH", "length_ang": 1.703, "bond_order": 0.66, "charge": -0.88, "hydrogen_bonds_accepted": 1, "angle_from_the_leaving_atom": 117}, {"atoms": "Si2–O3", "group": "OH", "length_ang": 1.738, "bond_order": 0.62, "charge": -0.95, "hydrogen_bonds_accepted": 0, "angle_from_the_leaving_atom": 96}, {"atoms": "Si2–O6", "group": "O(O)", "length_ang": 1.986, "bond_order": 0.35, "charge": -0.46, "hydrogen_bonds_accepted": 1, "angle_from_the_leaving_atom": 83}, {"atoms": "Si2–H11", "group": "H", "length_ang": 1.481, "bond_order": 0.85, "charge": -0.21, "angle_from_the_leaving_atom": 124}], "other_changing_bonds": [{"atoms": "O6–H17", "length_ang": 1.277, "bond_order": 0.36}, {"atoms": "O9–H17", "length_ang": 1.156, "bond_order": 0.48}]}, {"point": "intermediate 2", "what": "an adduct", "molecules": "Si₂H₇O₄⁻ + H₃O⁺ + 2 H₂O", "free_energy_at_25_C_kJ_per_mol": {"ωB97M-V": 77.3, "PBE0-D3(BJ)": 71.3, "r²SCAN-D4": 57.7, "LC-ωPBE-D3(BJ)": 82.3, "CCSD(T)": 88.5, "ωB97M-V in C-PCM": 81.1}, "energy_without_thermal_terms_by_ωB97M-V_kJ_per_mol": 10.2, "centre": "Si2", "centre's_charge": 1.22, "centre's_neighbours": [{"atoms": "Si2–Si4", "group": "SiH₃, which leaves", "length_ang": 2.372, "bond_order": 0.87, "charge": 0.29}, {"atoms": "Si2–O1", "group": "OH", "length_ang": 1.779, "bond_order": 0.55, "charge": -0.9, "hydrogen_bonds_accepted": 1, "angle_from_the_leaving_atom": 93}, {"atoms": "Si2–O3", "group": "OH", "length_ang": 1.73, "bond_order": 0.62, "charge": -0.86, "hydrogen_bonds_accepted": 1, "angle_from_the_leaving_atom": 118}, {"atoms": "Si2–O6", "group": "O(O)", "length_ang": 1.827, "bond_order": 0.51, "charge": -0.57, "hydrogen_bonds_accepted": 0, "angle_from_the_leaving_atom": 84}, {"atoms": "Si2–H11", "group": "H", "length_ang": 1.489, "bond_order": 0.84, "charge": -0.23, "angle_from_the_leaving_atom": 127}]}, {"point": "saddle 4", "what": "Between the two ends of its descents, H19 moves from O8 to O7 and H23 moves from O7 to O1.", "unstable_mode_per_cm": "554i", "that_mode_mostly_changes": ["O8–H19", "O7–H19"], "free_energy_at_25_C_kJ_per_mol": {"ωB97M-V": 75.7, "PBE0-D3(BJ)": 67.9, "r²SCAN-D4": 52.6, "LC-ωPBE-D3(BJ)": 78.6, "CCSD(T)": 88.7, "ωB97M-V in C-PCM": 78.4}, "energy_without_thermal_terms_by_ωB97M-V_kJ_per_mol": 16.8, "note": "By ωB97M-V, with the thermal terms, it lies under a neighbouring minimum, and so is no barrier from that side.", "centre": "Si2", "centre's_charge": 1.22, "centre's_neighbours": [{"atoms": "Si2–Si4", "group": "SiH₃, which leaves", "length_ang": 2.37, "bond_order": 0.88, "charge": 0.29}, {"atoms": "Si2–O1", "group": "OH", "length_ang": 1.808, "bond_order": 0.51, "charge": -0.87, "hydrogen_bonds_accepted": 1, "angle_from_the_leaving_atom": 92}, {"atoms": "Si2–O3", "group": "OH", "length_ang": 1.716, "bond_order": 0.65, "charge": -0.88, "hydrogen_bonds_accepted": 1, "angle_from_the_leaving_atom": 119}, {"atoms": "Si2–O6", "group": "O(O)", "length_ang": 1.819, "bond_order": 0.51, "charge": -0.57, "hydrogen_bonds_accepted": 0, "angle_from_the_leaving_atom": 85}, {"atoms": "Si2–H11", "group": "H", "length_ang": 1.488, "bond_order": 0.84, "charge": -0.23, "angle_from_the_leaving_atom": 126}], "other_changing_bonds": [{"atoms": "O1–H23", "length_ang": 1.494, "bond_order": 0.21}, {"atoms": "O7–H19", "length_ang": 1.171, "bond_order": 0.46}, {"atoms": "O7–H23", "length_ang": 1.046, "bond_order": 0.62}, {"atoms": "O8–H19", "length_ang": 1.257, "bond_order": 0.38}]}, "intermediate 1", "saddle 2", "the products' complex"], "barrier_at_25_C_kJ_per_mol": {"ωB97M-V": 98.7, "PBE0-D3(BJ)": 81.4, "r²SCAN-D4": 57.7, "LC-ωPBE-D3(BJ)": 120.4, "CCSD(T)": 95.5, "ωB97M-V in C-PCM": 93.9}}, "a_third_path": {"mechanism": "oxidation in several steps", "points": ["the reactants' complex", "saddle 3", "intermediate 2", {"point": "saddle 5", "what": "Between the two ends of its descents, Si4–O6 forms, Si2–Si4 breaks, O5–O6 breaks, H18 moves from O7 to O5 and H21 moves from O8 to O7.", "unstable_mode_per_cm": "478i", "that_mode_mostly_changes": ["O5–O6", "Si4–O6"], "free_energy_at_25_C_kJ_per_mol": {"ωB97M-V": 99.7, "PBE0-D3(BJ)": 81.7, "r²SCAN-D4": 44.7, "LC-ωPBE-D3(BJ)": 121.1, "CCSD(T)": 99.3, "ωB97M-V in C-PCM": 101.7}, "energy_without_thermal_terms_by_ωB97M-V_kJ_per_mol": 37.3, "centre": "Si2", "centre's_charge": 1.35, "centre's_neighbours": [{"atoms": "Si2–Si4", "group": "SiH₃, which leaves", "length_ang": 2.445, "bond_order": 0.69, "charge": 0.29}, {"atoms": "Si2–O1", "group": "OH", "length_ang": 1.709, "bond_order": 0.63, "charge": -0.85, "hydrogen_bonds_accepted": 1, "angle_from_the_leaving_atom": 117}, {"atoms": "Si2–O3", "group": "OH", "length_ang": 1.68, "bond_order": 0.71, "charge": -0.92, "hydrogen_bonds_accepted": 0, "angle_from_the_leaving_atom": 130}, {"atoms": "Si2–O6", "group": "O(O)", "length_ang": 1.748, "bond_order": 0.55, "charge": -0.57, "hydrogen_bonds_accepted": 1, "angle_from_the_leaving_atom": 74}, {"atoms": "Si2–H11", "group": "H", "length_ang": 1.522, "bond_order": 0.75, "charge": -0.27, "angle_from_the_leaving_atom": 87}], "other_changing_bonds": [{"atoms": "Si4–O6", "length_ang": 2.585, "bond_order": 0.16}, {"atoms": "O5–O6", "length_ang": 1.641, "bond_order": 0.78}, {"atoms": "O7–H21", "length_ang": 1.539, "bond_order": 0.19}, {"atoms": "O8–H21", "length_ang": 1.03, "bond_order": 0.64}]}, "the products' complex"], "barrier_at_25_C_kJ_per_mol": {"ωB97M-V": 99.7, "PBE0-D3(BJ)": 81.7, "r²SCAN-D4": 57.7, "LC-ωPBE-D3(BJ)": 121.1, "CCSD(T)": 99.3, "ωB97M-V in C-PCM": 101.7}}, "net_reaction": {"about": "That bond's reaction with the neutral reagent, between separate molecules in the continuum with no explicit water, each at 1 mol/L but for water, which is pure. The path's own products may differ from these, as by taking up water. Against eight measured equilibria, ωB97M-V's net reactions are 28 kJ/mol (109%) too favourable for the four in which HF replaces a borate's OH, and 6 (47%) off on average for the rest.", "smiles": "OO + O[SiH](O)[SiH3] >> O + O[SiH](O)O[SiH3]", "free_energy_at_25_C_kJ_per_mol": {"ωB97M-V": -549.2, "PBE0-D3(BJ)": -523.3, "r²SCAN-D4": -539.3, "LC-ωPBE-D3(BJ)": -536.9, "CCSD(T)": -559.4, "ωB97M-V in C-PCM": -551.4}, "energy_without_thermal_terms_by_ωB97M-V_kJ_per_mol": -567.7}, "other_saddles_or_held_points": {"about": "These are the structures' own B3LYP-D4 energies, with no thermal terms, above the reactants' complex. None is on the paths above.", "list": [{"between": ["the reactants' complex", "the products' complex"], "is_a_saddle": true, "energy_kJ_per_mol": 89.5, "changing_bonds_ang": ["Si–Si 2.46", "Si–O 2.56", "O–O 1.67", "O–H 1.53", "O–H 1.36", "O–H 1.03", "O–H 1.09"]}]}, "starts_in_the_search": 8616, "series": ["Si–SiH₃, with H or OH on the centre, in which what changes is the number of OH groups on the centre", "SiH(OH)₂–SiH₃ with each etchant"], "structures_ang": {"the separate cluster": ["O -0.580 -1.739 -0.447", "Si -0.658 -0.163 0.062", "O -0.784 -0.036 1.710", "Si 1.394 0.815 -0.506", "H -1.400 -2.255 -0.507", "H -1.851 0.473 -0.554", "H -1.647 -0.178 2.130", "H 1.439 2.221 -0.027", "H 2.509 0.057 0.121", "H 1.578 0.806 -1.981"], "the reactants' complex": ["O -0.261 1.518 0.953", "Si -1.503 1.471 -0.143", "O -2.343 0.054 -0.041", "Si -0.684 1.812 -2.326", "O 2.700 -0.168 1.383", "O 2.158 0.514 0.234", "O 0.264 -0.757 2.491", "O -0.719 -2.110 0.319", "O 1.465 -1.571 -1.251", "H 0.641 1.225 0.657", "H -2.469 2.520 0.259", "H -1.826 -0.790 -0.002", "H 0.153 3.039 -2.405", "H 0.138 0.657 -2.777", "H -1.822 1.964 -3.275", "H 1.885 -0.425 1.888", "H 1.933 -0.244 -0.389", "H -0.134 0.101 2.229", "H 0.090 -0.862 3.439", "H -0.391 -1.817 1.203", "H -1.079 -3.002 0.442", "H 1.153 -1.284 -2.123", "H 0.651 -1.846 -0.764"], "saddle 1": ["O -0.280 -1.027 -0.229", "Si -0.647 -0.021 1.099", "O -0.164 -1.156 2.350", "Si 0.978 1.591 1.749", "O -2.403 1.013 -0.820", "O -1.187 1.343 -0.074", "O 0.229 2.060 -2.067", "O 0.769 -0.259 -2.429", "O 0.583 -3.598 0.255", "H 0.008 -1.943 0.000", "H -2.052 -0.076 1.585", "H 0.777 -1.386 2.373", "H 2.251 0.912 2.137", "H 1.348 2.639 0.754", "H 0.516 2.319 2.968", "H -3.062 1.585 -0.388", "H -0.322 1.882 -1.214", "H 0.554 0.923 -2.335", "H 1.013 2.565 -1.796", "H 0.337 -0.627 -1.570", "H 0.264 -0.618 -3.178", "H 0.142 -4.243 -0.322", "H 0.347 -3.877 1.154"], "intermediate 1": ["O 0.814 0.028 0.939", "Si -1.027 -0.450 0.342", "O -0.616 0.226 -1.155", "Si -1.786 0.930 2.098", "O -2.805 -1.842 -1.098", "O -2.712 -0.840 -0.034", "O 2.642 -1.528 -0.175", "O 1.593 2.545 0.484", "O 1.591 -0.678 -2.531", "H 1.539 -0.568 0.578", "H -0.573 -1.846 0.532", "H -1.365 0.289 -1.768", "H -1.018 2.206 2.134", "H -1.560 0.243 3.401", "H -3.231 1.274 2.018", "H -3.073 -2.636 -0.603", "H 1.109 0.967 0.764", "H 1.294 -1.382 -3.128", "H 3.548 -1.202 -0.063", "H 0.960 3.139 0.920", "H 1.519 2.761 -0.459", "H 0.769 -0.348 -2.093", "H 2.387 -1.289 -1.104"], "saddle 2": ["O -1.097 0.023 -0.016", "Si 0.484 -0.397 -0.669", "O 1.586 -0.560 0.595", "Si 0.694 -0.411 -3.098", "O 1.153 2.272 0.094", "O 0.909 1.199 -1.139", "O -1.948 -1.455 1.857", "O 0.553 -1.965 2.747", "O -1.477 2.503 0.439", "H -1.503 -0.589 0.720", "H 0.163 -1.872 -0.696", "H 2.015 0.275 0.849", "H 1.847 -1.318 -3.382", "H 0.871 0.803 -3.937", "H -0.532 -1.113 -3.585", "H 1.708 2.903 -0.394", "H -1.340 1.011 0.156", "H -2.350 -2.278 1.538", "H -1.085 -1.721 2.278", "H 0.775 -1.510 3.574", "H -0.509 2.690 0.314", "H 1.016 -1.455 2.039", "H -1.932 2.963 -0.284"], "the products' complex": ["O 0.079 -0.719 1.702", "Si -0.539 0.805 1.713", "O 0.489 1.864 1.017", "Si -2.869 0.765 -0.438", "O -1.976 0.730 0.943", "O 2.696 -0.954 1.250", "O 0.438 -0.579 -2.381", "O -0.539 -2.297 -0.494", "O 2.146 0.786 -0.812", "H 1.071 -0.828 1.649", "H -0.810 1.276 3.080", "H 1.107 1.549 0.305", "H -3.397 -0.592 -0.713", "H -3.995 1.708 -0.249", "H -2.032 1.209 -1.580", "H -1.487 -2.492 -0.525", "H 3.278 -0.541 1.906", "H 1.557 0.306 -1.458", "H -0.277 0.014 -2.660", "H 0.016 -1.206 -1.740", "H -0.404 -1.786 0.338", "H 2.766 1.311 -1.340", "H 2.681 -0.329 0.486"], "saddle 3": ["O -0.224 -1.041 -1.418", "Si 0.115 -1.819 0.058", "O 0.739 -3.304 -0.592", "Si 2.104 -1.189 1.176", "O -2.049 -0.064 0.814", "O -0.608 -0.202 0.958", "O 1.048 1.312 -1.961", "O -2.452 2.678 0.125", "O 0.116 2.042 0.366", "H -0.116 -1.634 -2.178", "H -1.016 -2.510 0.719", "H 1.571 -3.246 -1.087", "H 3.285 -1.559 0.343", "H 2.248 0.250 1.527", "H 2.222 -1.959 2.449", "H -2.360 -0.278 1.711", "H -0.189 0.969 0.671", "H 0.654 1.746 -2.733", "H 0.581 0.442 -1.877", "H -2.849 3.207 0.834", "H -2.563 1.745 0.407", "H -0.765 2.497 0.244", "H 0.508 1.917 -0.557"], "intermediate 2": ["O -0.408 1.829 0.214", "Si 0.504 0.405 0.764", "O -0.940 -0.543 0.858", "Si 1.267 1.477 2.738", "O 1.649 -2.068 0.358", "O 1.539 -0.982 1.347", "O -1.537 1.470 -2.187", "O -1.899 -0.956 -1.476", "O 0.189 -2.340 -2.051", "H -1.066 2.173 0.838", "H 1.193 0.378 -0.555", "H -0.800 -1.404 1.282", "H 1.720 0.593 3.849", "H 0.201 2.361 3.298", "H 2.417 2.373 2.413", "H 2.582 -2.000 0.090", "H 0.712 -2.189 -1.228", "H -2.342 2.004 -2.271", "H -1.832 -0.010 -1.885", "H -1.112 -1.508 -1.834", "H -1.635 -0.811 -0.491", "H 0.731 -1.973 -2.767", "H -1.133 1.721 -1.304"], "saddle 4": ["O -0.447 1.801 0.202", "Si 0.484 0.359 0.772", "O -0.957 -0.563 0.901", "Si 1.278 1.516 2.682", "O 1.613 -2.115 0.411", "O 1.536 -0.999 1.368", "O -1.519 1.413 -2.057", "O -1.931 -0.921 -1.571", "O 0.276 -2.340 -2.099", "H -1.104 2.150 0.825", "H 1.145 0.328 -0.561", "H -0.818 -1.422 1.327", "H 1.782 0.677 3.805", "H 0.210 2.395 3.245", "H 2.399 2.424 2.293", "H 2.556 -2.105 0.171", "H 0.741 -2.191 -1.245", "H -2.348 1.912 -2.149", "H -1.765 0.278 -1.910", "H -1.156 -1.455 -1.912", "H -1.737 -0.868 -0.592", "H 0.856 -1.945 -2.768", "H -1.095 1.672 -1.137"], "saddle 5": ["O -0.781 -0.954 1.286", "Si 0.683 -1.511 0.604", "O 1.991 -1.327 1.643", "Si 0.633 -2.216 -1.737", "O 1.437 1.245 0.535", "O 0.999 -0.073 -0.338", "O -0.536 2.763 1.594", "O -2.128 1.071 0.541", "O -0.974 1.244 -1.742", "H -1.226 -1.576 1.881", "H 0.503 -2.980 0.959", "H 2.367 -0.431 1.610", "H 1.870 -3.037 -1.912", "H 0.557 -1.303 -2.912", "H -0.520 -3.160 -1.851", "H 2.050 1.638 -0.109", "H -1.313 0.722 -2.486", "H 0.245 2.303 1.184", "H -0.562 3.645 1.191", "H -1.647 0.218 0.867", "H -1.611 1.830 1.008", "H -1.831 1.152 -0.436", "H -0.205 0.736 -1.383"]}, "run_times": ["search by a learned potential (OrbMol-v2) plus a model of solvation, 4 runs (11 to 23 atoms): 52 to 1,190 s each on 16 vCPUs (AMD EPYC).", "convergence of saddles, with the descents to their ends, by B3LYP-D4 in C-PCM water, in PySCF, 6 runs (23 atoms): 355 to 816 s each on 8 vCPUs (AMD EPYC, Intel Xeon).", "relaxation of the lowest candidates by B3LYP-D4 in C-PCM water, in PySCF, 5 runs (23 atoms): 29 to 297 s each on 8 vCPUs (AMD EPYC, Intel Xeon).", "vibrations by B3LYP-D4 in C-PCM water, in PySCF, 9 runs (23 atoms): 388 to 778 s each on 16 vCPUs (AMD EPYC, Intel Xeon).", "def2-TZVPD single points in PySCF, in four functionals in SMD water, and in ωB97M-V also in C-PCM and a vacuum, 16 runs (3 to 23 atoms): 18 to 721 s each on 4 vCPUs (AMD EPYC, Intel Xeon).", "search by a learned potential (OrbMol-v2) plus a model of solvation, 3 runs (3 to 10 atoms): 10 to 215 s each on 4 vCPUs (AMD EPYC).", "relaxation of the lowest candidates by B3LYP-D4 in C-PCM water, in PySCF, 5 runs (3 to 13 atoms): 17 to 135 s each on 4 vCPUs (AMD EPYC).", "vibrations by B3LYP-D4 in C-PCM water, in PySCF, 5 runs (3 to 13 atoms): 7 to 184 s each on 4 vCPUs (AMD EPYC, Intel Xeon)."]}